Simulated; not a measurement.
{"material": "Pt(001) on TiB(210) (FeB structure)", "family": "metal films on ceramics with which they would react", "design": {"metal": "Pt(001)", "substrate": "TiB(210)"}, "interface": "Pt(001) on TiB(210) (FeB structure)", "metal_structure": "fcc", "model": "A clean film on a clean face, at 0 K. It is strained to a common cell with at least six of its atoms to a layer, and never to a smaller one or a multiple of that, even where the two lattices match, so it usually meets the face at many different sites. The work of adhesion is the work to part them, or twice the metal's surface energy if that is less. The contact angle follows from it by the Young–Dupré equation.", "method": "r²SCAN+rVV10 with PAW at 450 eV, in the DFT code. The learned potential PET-MAD searched for the face's reconstruction and the film's placing, and DFT relaxed the lowest that it found, with the ceramic's lower half held and the film's outer layers rigid. There is no dipole correction. Each material's crystal and surface energy, and an insulator's band edges, were calculated once beforehand, and aren't among this design's timed runs.", "check_against_measurements": {"summary": "This method failed its check. On 45 pairs that would react, changes in the work of adhesion were 1.3 J/m² from those of liquid drops, mostly read at second hand, where 0.45 was allowed and predicting none gives 0.94. Under half of the large changes had the right sign. The drops' works were divided by 0.78, for temperature. A real drop lies on the products of its reaction, while this film lies on the unreacted crystal. The angle was not scored, and the height and any barrier are unchecked.", "properties": {}}, "caution": "Some of these results are doubtful; see the notes after them.", "work_of_adhesion_J_per_m2": 5.0, "work_to_part_J_per_m2": 5.52, "work_to_part_before_sides_relax_J_per_m2": 6.47, "work_to_part_by_PET_MAD_J_per_m2": 4.84, "given_back_as_sides_relax_J_per_m2": {"film": 0.76, "ceramic": 0.19}, "contact_angle_degrees": 0, "metal_surface_energy_J_per_m2": 2.5, "ceramic_surface_energy_mean_of_both_faces_J_per_m2": 3.15, "first_layer_above_highest_ceramic_atom_angstrom": 1.52, "first_layer_to_nearest_ceramic_atom": {"Pt–B": {"least_angstrom": 2.08, "mean_angstrom": 2.2, "film_atoms": 10, "film_atoms_near_the_least": 9, "near_means_within_angstrom": 0.35}, "Pt–Ti": {"least_angstrom": 2.47, "mean_angstrom": 2.64, "film_atoms": 10, "film_atoms_near_the_least": 9, "near_means_within_angstrom": 0.35}}, "in_the_top_angstrom_of_a_cell_of_the_bare_face": "4 B and 4 Ti", "area_angstrom2": 78.4, "film_principal_strains": [0.0366, -0.0189], "angle_as_laid_between_film_shortest_in_plane_bond_and_face_shortest_repeat_degrees": 17.5, "k_mesh": [3, 3, 1], "crystals": ["TiB is indexed in Pnma, with a = 6.091 Å, b = 3.044 Å, c = 4.550 Å, as DFT relaxed it. It started from the Crystallography Open Database's entry 9008946, which PET-MAD relaxed first."], "structure_relaxed_by_PET_MAD": {"cell_angstrom": [[-8.612, 0.0, 0.0], [0.0, -9.1, 0.0], [0.0, 0.0, 25.904]], "elements": ["B", "B", "B", "B", "Ti", "Ti", "Ti", "Ti", "Ti", "Ti", "Ti", "Ti", "B", "B", "B", "B", "B", "B", "B", "B", "Ti", "Ti", "Ti", "Ti", "Ti", "Ti", "Ti", "Ti", "B", "B", "B", "B", "B", "B", "B", "B", "Ti", "Ti", "Ti", "Ti", "Ti", "Ti", "Ti", "Ti", "B", "B", "B", "B", "B", "B", "B", "B", "Ti", "Ti", "Ti", "Ti", "Ti", "Ti", "Ti", "Ti", "B", "B", "B", "B", "Pt", "Pt", "Pt", "Pt", "Pt", "Pt", "Pt", "Pt", "Pt", "Pt", "Pt", "Pt", "Pt", "Pt", "Pt", "Pt", "Pt", "Pt", "Pt", "Pt", "Pt", "Pt", "Pt", "Pt", "Pt", "Pt", "Pt", "Pt", "Pt", "Pt", "Pt", "Pt", "Pt", "Pt", "Pt", "Pt", "Pt", "Pt", "Pt", "Pt"], "positions_angstrom": [[-2.519, -2.766, 5.5], [-2.519, -7.316, 5.5], [-6.825, -4.058, 5.5], [-6.825, -8.608, 5.5], [-4.529, -3.98, 5.612], [-4.529, -8.53, 5.612], [-0.222, -2.845, 5.612], [-0.222, -7.394, 5.612], [-1.956, -0.565, 6.034], [-1.956, -5.115, 6.034], [-6.262, -1.71, 6.034], [-6.262, -6.26, 6.034], [-3.867, -1.845, 6.2], [-3.867, -6.395, 6.2], [-8.173, -0.43, 6.2], [-8.173, -4.98, 6.2], [-4.717, -2.724, 7.527], [-4.717, -7.274, 7.527], [-0.411, -4.101, 7.527], [-0.411, -8.651, 7.527], [-6.681, -3.989, 7.739], [-6.681, -8.539, 7.739], [-2.375, -2.836, 7.739], [-2.375, -7.386, 7.739], [-4.078, -0.557, 8.168], [-4.078, -5.107, 8.168], [-8.384, -1.718, 8.168], [-8.384, -6.268, 8.168], [-1.742, -0.454, 8.35], [-1.742, -5.004, 8.35], [-6.048, -1.82, 8.35], [-6.048, -6.37, 8.35], [-6.858, -2.742, 9.694], [-6.853, -7.267, 9.705], [-2.552, -4.112, 9.686], [-2.563, -8.63, 9.693], [-0.206, -4.027, 9.886], [-0.219, -8.517, 9.87], [-4.529, -2.848, 9.876], [-4.523, -7.361, 9.91], [-6.242, -0.565, 10.319], [-6.223, -5.114, 10.407], [-1.939, -1.71, 10.253], [-1.921, -6.267, 10.39], [-3.891, -0.46, 10.506], [-3.873, -5.022, 10.551], [-8.177, -1.82, 10.475], [-8.172, -6.354, 10.563], [-4.691, -4.078, 11.846], [-4.742, -8.662, 11.783], [-0.438, -2.707, 11.693], [-0.385, -7.284, 11.865], [-2.325, -3.973, 11.98], [-2.422, -8.581, 12.054], [-6.729, -2.792, 12.088], [-6.637, -7.393, 12.05], [-8.473, -0.505, 12.349], [-8.327, -5.108, 12.612], [-4.122, -1.77, 12.424], [-4.033, -6.271, 12.596], [-1.774, -1.77, 12.403], [-1.691, -6.431, 12.692], [-6.09, -0.526, 12.548], [-5.979, -4.938, 12.734], [-11.016, -7.641, 14.495], [-10.321, -5.066, 14.325], [-6.713, -3.637, 14.588], [-12.733, -3.893, 13.998], [-11.139, -10.31, 14.264], [-8.418, -7.488, 14.082], [-6.052, -6.257, 14.419], [-9.039, -2.768, 13.842], [-7.107, -10.012, 14.38], [-13.381, -8.614, 13.959], [-13.609, -4.452, 16.493], [-11.117, -3.334, 16.26], [-8.5, -2.58, 16.446], [-5.834, -1.752, 16.529], [-12.863, -7.097, 16.395], [-10.237, -6.24, 16.629], [-7.708, -5.368, 16.471], [-12.016, -9.743, 16.554], [-9.345, -9.016, 16.374], [-6.783, -8.099, 16.368], [-11.96, -5.325, 18.441], [-9.376, -4.415, 18.441], [-6.793, -3.505, 18.441], [-12.821, -2.595, 18.441], [-11.099, -8.055, 18.441], [-8.515, -7.145, 18.441], [-5.932, -6.235, 18.441], [-10.238, -1.685, 18.441], [-7.654, -9.875, 18.441], [-13.683, -8.965, 18.441], [-13.683, -4.415, 20.404], [-11.099, -3.505, 20.404], [-8.515, -2.595, 20.404], [-5.932, -1.685, 20.404], [-12.821, -7.145, 20.404], [-10.238, -6.235, 20.404], [-7.654, -5.325, 20.404], [-11.96, -9.875, 20.404], [-9.376, -8.965, 20.404], [-6.793, -8.055, 20.404]]}, "structure_relaxed_by_DFT": {"cell_angstrom": [[-8.612, 0.0, 0.0], [0.0, -9.1, 0.0], [0.0, 0.0, 25.904]], "elements": ["B", "B", "B", "B", "Ti", "Ti", "Ti", "Ti", "Ti", "Ti", "Ti", "Ti", "B", "B", "B", "B", "B", "B", "B", "B", "Ti", "Ti", "Ti", "Ti", "Ti", "Ti", "Ti", "Ti", "B", "B", "B", "B", "B", "B", "B", "B", "Ti", "Ti", "Ti", "Ti", "Ti", "Ti", "Ti", "Ti", "B", "B", "B", "B", "B", "B", "B", "B", "Ti", "Ti", "Ti", "Ti", "Ti", "Ti", "Ti", "Ti", "B", "B", "B", "B", "Pt", "Pt", "Pt", "Pt", "Pt", "Pt", "Pt", "Pt", "Pt", "Pt", "Pt", "Pt", "Pt", "Pt", "Pt", "Pt", "Pt", "Pt", "Pt", "Pt", "Pt", "Pt", "Pt", "Pt", "Pt", "Pt", "Pt", "Pt", "Pt", "Pt", "Pt", "Pt", "Pt", "Pt", "Pt", "Pt", "Pt", "Pt", "Pt", "Pt"], "positions_angstrom": [[-2.519, -2.766, 5.5], [-2.519, -7.316, 5.5], [-6.825, -4.058, 5.5], [-6.825, -8.608, 5.5], [-4.529, -3.98, 5.612], [-4.529, -8.53, 5.612], [-0.222, -2.845, 5.612], [-0.222, -7.394, 5.612], [-1.956, -0.565, 6.034], [-1.956, -5.115, 6.034], [-6.262, -1.71, 6.034], [-6.262, -6.26, 6.034], [-3.867, -1.845, 6.2], [-3.867, -6.395, 6.2], [-8.173, -0.43, 6.2], [-8.173, -4.98, 6.2], [-4.717, -2.724, 7.527], [-4.717, -7.274, 7.527], [-0.411, -4.101, 7.527], [-0.411, -8.651, 7.527], [-6.681, -3.989, 7.739], [-6.681, -8.539, 7.739], [-2.375, -2.836, 7.739], [-2.375, -7.386, 7.739], [-4.078, -0.557, 8.168], [-4.078, -5.107, 8.168], [-8.384, -1.718, 8.168], [-8.384, -6.268, 8.168], [-1.742, -0.454, 8.35], [-1.742, -5.004, 8.35], [-6.048, -1.82, 8.35], [-6.048, -6.37, 8.35], [-6.866, -2.734, 9.691], [-6.863, -7.264, 9.692], [-2.566, -4.123, 9.668], [-2.572, -8.645, 9.69], [-0.23, -4.019, 9.88], [-0.234, -8.52, 9.868], [-4.545, -2.855, 9.868], [-4.543, -7.375, 9.908], [-6.262, -0.554, 10.33], [-6.242, -5.11, 10.404], [-1.957, -1.729, 10.247], [-1.936, -6.277, 10.381], [-3.906, -0.464, 10.511], [-3.885, -5.019, 10.532], [-8.192, -1.832, 10.476], [-8.183, -6.366, 10.548], [-4.706, -4.067, 11.802], [-4.758, -8.648, 11.775], [-0.459, -2.734, 11.674], [-0.397, -7.305, 11.825], [-2.344, -3.962, 11.952], [-2.438, -8.588, 12.05], [-6.761, -2.797, 12.089], [-6.65, -7.41, 12.037], [-8.5, -0.516, 12.337], [-8.352, -5.122, 12.571], [-4.145, -1.772, 12.423], [-4.048, -6.277, 12.556], [-1.797, -1.786, 12.377], [-1.703, -6.468, 12.654], [-6.112, -0.532, 12.542], [-5.98, -4.927, 12.697], [-11.028, -7.675, 14.483], [-10.421, -5.113, 14.249], [-6.722, -3.594, 14.599], [-12.775, -3.897, 13.947], [-11.149, -10.329, 14.24], [-8.44, -7.517, 14.038], [-6.107, -6.204, 14.369], [-9.077, -2.801, 13.839], [-7.156, -10.017, 14.372], [-13.437, -8.617, 13.99], [-13.618, -4.412, 16.468], [-11.102, -3.36, 16.2], [-8.512, -2.551, 16.423], [-5.858, -1.701, 16.516], [-12.882, -7.075, 16.347], [-10.227, -6.216, 16.578], [-7.711, -5.364, 16.444], [-12.021, -9.754, 16.524], [-9.365, -8.99, 16.333], [-6.801, -8.069, 16.33], [-11.96, -5.308, 18.364], [-9.376, -4.398, 18.364], [-6.792, -3.488, 18.364], [-12.821, -2.578, 18.364], [-11.098, -8.038, 18.364], [-8.515, -7.128, 18.364], [-5.931, -6.218, 18.364], [-10.237, -1.668, 18.364], [-7.653, -9.858, 18.364], [-13.682, -8.948, 18.364], [-13.682, -4.398, 20.327], [-11.098, -3.488, 20.327], [-8.515, -2.578, 20.327], [-5.931, -1.668, 20.327], [-12.821, -7.128, 20.327], [-10.237, -6.218, 20.327], [-7.653, -5.308, 20.327], [-11.96, -9.858, 20.327], [-9.376, -8.948, 20.327], [-6.792, -8.038, 20.327]]}, "work_of_adhesion_is_capped": "The calculated work to part is larger than the metal's own work of cohesion, so the work of adhesion is the latter. The work to part is the interface's, and a margin of under about 0.1 J/m² doesn't settle which would break first.", "notes_on_the_results": {"warnings": ["The first layer's atoms have moved sideways against one another by 1.1 Å in rms, so that layer has turned or rearranged under the rest of the film, and the results are for that structure. In PET-MAD this placing takes 4.84 J/m² to part, against a median of 4.69 for all 16.", "Relaxed from where they part, the two sides would give 5.81 J/m². The work to part is less, since a side lies lower when it's relaxed as it was first made.", "By PET-MAD's energies of known phases, these two would react, by 0.48 eV an atom. This is their contact before any new phase has grown."]}, "run_times": ["search of a film's placings with PET-MAD (104 atoms): 128 s on 16 vCPUs (Intel Xeon).", "r²SCAN+rVV10 relaxation of a slab, 5 runs (40 to 104 atoms): 69 to 582 s each on 16 vCPUs (AMD EPYC, Intel Xeon)."]}